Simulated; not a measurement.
{"formula": "TlTcH2Cl8", "space_group": "C2/m", "property": "effective masses", "method": {"name": "r²SCAN+rVV10 without spin–orbit coupling or phonons, as the bare bands' conductivity masses, averaged over each edge's carriers at 300 K", "program": "The DFT code and BoltzTraP2 26.3.1"}, "notes": ["A carrier's mass is the harmonic mean over directions.", "The distance to the next band is the least at one k-point, among the states within 0.1 eV of the edge.", "Spin–orbit coupling on its heavy atoms can change the masses markedly.", "The moments are held in their order, which a real crystal may have lost at 300 K. Another order, even of nearly the same energy, can halve or double a heavy mass.", "The remaining notes are on the crystal's structure and ground state.", "Without a U, the gap in r²SCAN+rVV10 of a compound with moments on an open d shell can be several times too narrow.", "r²SCAN+rVV10 can choose the wrong magnetic order, or give one to a crystal that really has none."], "caution": "Some of these results are doubtful; see the notes after them.", "structure": {"cell": {"a": 10.042, "b": 7.267, "c": 7.726, "beta": 94.74}, "sites": [["Tl", "2a", 0, 0, 0], ["Tc", "2c", 0, 0, 0.5], ["H", "4i", 0.2739, 0, 0.7918], ["Cl", "4i", 0.2339, 0, 0.5254], ["Cl", "4i", 0.2968, 0, 0.9643], ["Cl", "8j", -0.0007, 0.2283, 0.2849]], "relaxed_in": "r²SCAN+rVV10", "starting_structure": "a calculated one from the Alexandria database"}, "values": {"electron_mass_mₑ": 3.8, "electron_masses_by_direction_mₑ": {"along c": 1.8, "along b": 6.1, "normal to the bc plane": 19}, "electron_density_of_states_mass_mₑ": 5.0, "effective_density_of_conduction_states_at_300_K_per_cm3": 2.8e+20, "distance_to_the_next_conduction_band_of_its_spin_eV": 0.37, "hole_mass_mₑ": 0.34, "hole_masses_by_direction_mₑ": {"along c": 0.12, "normal to the bc plane": 7.0, "along b": 12}, "hole_density_of_states_mass_mₑ": 1.5, "effective_density_of_valence_states_at_300_K_per_cm3": 4.5e+19, "distance_to_the_next_valence_band_of_its_spin_eV": 0.47}, "ground_state": {"method": "r²SCAN+rVV10", "program": "dft", "energy_above_hull_meV_per_atom": 35, "magnetic_order": "antiferromagnetic"}, "notes_on_the_results": {"notes": ["The gap of these bands, 0.22 eV, is well under HSE06's, 0.67, so a light band's mass is probably too light.", "The magnetic cell is twice as large as the crystal's primitive cell. That folds the bands, so the next band can be the same one, brought from another wavevector."], "on_the_method": {"known_error": "We have no test on magnets or on bands as narrow as its electrons', whose masses depend strongly on the functional, and whose real carriers often hop as small polarons."}}, "run_times": {"this_property": ["r²SCAN+rVV10 single point with band energies, 6 runs (24 atoms, 72 k-points, spin-polarised): from 35 s (bands at 267 k-points) to 2.4 min (bands at 320 k-points) on 16 vCPUs, summing to 8.2 min.", "BoltzTraP2, band interpolation and Boltzmann transport (24 atoms, 6 bands, 736 irreducible k-points): 14 s on 4 vCPUs (Intel Xeon).", "Together these used 2.2 vCPU-hours."]}}